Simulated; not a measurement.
{"formula": "NiPtHfO6", "space_group": "P4_2nm", "property": "phonon spectrum", "method": {"name": "harmonic phonons by finite displacements in r²SCAN+U", "program": "The DFT code for the forces and phonopy 4.13 for the interpolation, with our own scripts for the force constants and sums", "known_error": "In our tests of r²SCAN on magnetic insulators, mostly with a U, the highest optical frequency at Γ, without any longitudinal shift, was typically 1% from the measured one and at worst 35% (17 crystals), and the entropy, which lacks the spins' part, up to 22% too low (4)."}, "notes": ["The force constants are from frozen waves at 6 distinct wavevectors, on a superlattice that is at least 9 Å across.", "On a superlattice under 10 Å across the displacements may be off by 5% or more, since it has few of the long waves on which they rest.", "The sums over the modes are given whether or not the crystal survives to each temperature, and leave out anharmonicity, thermal expansion and the spins' part.", "An instability between the calculated wavevectors could be missed, as could a weak one to a uniform strain.", "The Debye temperature is that of a Debye spectrum with the same mean frequency, and can lie far from the usual one, which rests on the sound waves.", "The dispersion's lines are in the reciprocal axes of the conventional cell, and run from Γ up to the wave that doubles the primitive cell. A point with * is interpolated, which is least sure for the lowest branches, and can make a real mode imaginary. On a superlattice under 10 Å across, a low mode with * can be off by half or more, as one was in our test of HfVGe. Without the LO–TO splitting, its longitudinal modes may be too low at ζ = 0, and any interpolated point is less sure.", "The values leave out spin–orbit coupling.", "The remaining notes are on the crystal's structure and ground state.", "With spin–orbit coupling a gap in r²SCAN+U is usually too narrow, so it needn't be nearer the real one than the gap without.", "The magnetic orders were compared without spin–orbit coupling, which is strong on Pt, and can change which is lowest.", "r²SCAN+U can choose the wrong magnetic order, or give one to a crystal that really has none."], "caution": "Some of these results are doubtful; see the notes after them.", "structure": {"cell": {"a": 4.652, "c": 9.34}, "sites": [["Ni", "2a", 0, 0, 0], ["Pt", "2a", 0, 0, 0.3356], ["Hf", "2a", 0, 0, 0.6661], ["O", "4c", 0.1886, 0.1886, 0.1727], ["O", "4c", 0.1979, 0.1979, 0.4954], ["O", "4c", 0.2088, 0.2088, 0.8342]], "relaxed_in": "r²SCAN+U (U = 2.4 eV on Ni)", "starting_structure": "a calculated one from the Alexandria database"}, "values": {"has_imaginary_modes": false, "highest_frequency_cm-1": 776, "optical_frequencies_at_gamma_cm-1": [69, 69, 93, 118, 122, 122, 150, 150, 157, 165, 176, 208, 208, 237, 237, 244, 264, 270, 272, 272, 304, 304, 321, 321, 330, 353, 372, 405, 405, 426, 426, 446, 450, 459, 482, 497, 497, 539, 548, 572, 572, 578, 584, 609, 609, 626, 626, 650, 653, 772, 775], "frequencies_at_zone_boundary_cm-1": {"Z": [46, 46, 54, 54, 101, 101, 113, 113, 132, 132, 147, 147, 158, 158, 204, 204, 242, 242, 255, 255, 268, 268, 301, 301, 301, 301, 325, 325, 366, 366, 400, 400, 434, 434, 455, 455, 469, 469, 494, 494, 540, 540, 574, 574, 586, 586, 600, 600, 632, 632, 653, 653, 773, 773], "M": [55, 55, 68, 68, 90, 90, 123, 123, 150, 150, 173, 173, 200, 200, 219, 219, 234, 234, 254, 254, 254, 254, 273, 273, 299, 299, 321, 321, 350, 350, 412, 412, 425, 425, 447, 447, 466, 466, 511, 511, 532, 532, 567, 567, 587, 587, 605, 605, 628, 628, 680, 680, 766, 766], "A": [57, 57, 73, 73, 98, 115, 115, 124, 155, 155, 157, 157, 205, 205, 217, 217, 228, 242, 247, 247, 250, 260, 272, 274, 294, 303, 326, 326, 349, 349, 412, 412, 427, 430, 450, 450, 462, 467, 509, 509, 530, 536, 570, 570, 578, 596, 597, 597, 633, 633, 678, 680, 763, 769], "X": [70, 70, 100, 100, 122, 122, 123, 123, 131, 131, 148, 148, 184, 184, 208, 208, 232, 232, 248, 248, 263, 263, 293, 293, 300, 300, 321, 321, 361, 361, 386, 386, 435, 435, 456, 456, 469, 469, 509, 509, 528, 528, 553, 553, 612, 612, 621, 621, 652, 652, 661, 661, 757, 757], "R": [74, 74, 97, 97, 120, 120, 125, 125, 129, 129, 163, 163, 176, 176, 202, 202, 232, 232, 243, 243, 270, 270, 289, 289, 299, 299, 326, 326, 360, 360, 385, 385, 440, 440, 456, 456, 467, 467, 511, 511, 533, 533, 543, 543, 611, 611, 622, 622, 655, 655, 660, 660, 757, 757]}, "dispersion_cm-1": {"(ζ, 0, 0)": {"ζ = 0": [0, 0, 0, 69, 69, 93, 118, 122, 122, 150, 150, 157, 165, 176, 208, 208, 237, 237, 244, 264, 270, 272, 272, 304, 304, 321, 321, 330, 353, 372, 405, 405, 426, 426, 447, 450, 459, 482, 497, 497, 539, 548, 572, 572, 578, 584, 609, 609, 626, 626, 650, 653, 772, 775], "ζ = 1/4*": [46, 68, 79, 80, 93, 106, 117, 127, 127, 136, 147, 159, 166, 189, 204, 210, 234, 236, 245, 257, 258, 271, 285, 301, 303, 314, 319, 326, 349, 372, 390, 397, 430, 433, 446, 462, 464, 473, 501, 506, 532, 539, 557, 563, 596, 597, 617, 625, 630, 634, 656, 663, 765, 767], "ζ = 1/2": [70, 70, 100, 100, 122, 122, 123, 123, 131, 131, 148, 148, 184, 184, 208, 208, 232, 232, 248, 248, 263, 263, 293, 293, 300, 300, 321, 321, 361, 361, 386, 386, 435, 435, 456, 456, 469, 469, 509, 509, 528, 528, 553, 553, 612, 612, 621, 621, 652, 652, 661, 661, 757, 757]}, "(ζ, ζ, 0)": {"ζ = 0": [0, 0, 0, 69, 69, 93, 118, 122, 122, 150, 150, 157, 165, 176, 208, 208, 237, 237, 244, 264, 270, 272, 272, 304, 304, 321, 321, 330, 353, 372, 405, 405, 426, 426, 447, 450, 459, 482, 497, 497, 539, 548, 572, 572, 578, 584, 609, 609, 626, 626, 650, 653, 772, 775], "ζ = 1/4*": [50, 60, 68, 86, 102, 122, 125, 126, 132, 147, 153, 166, 170, 191, 191, 221, 225, 240, 246, 255, 259, 270, 279, 299, 303, 309, 311, 333, 340, 370, 385, 409, 426, 438, 440, 460, 465, 474, 505, 508, 526, 540, 556, 570, 580, 608, 611, 623, 630, 640, 659, 675, 751, 776], "ζ = 1/2": [55, 55, 68, 68, 90, 90, 123, 123, 150, 150, 173, 173, 200, 200, 219, 219, 234, 234, 254, 254, 254, 254, 273, 273, 299, 299, 321, 321, 350, 350, 412, 412, 425, 425, 447, 447, 466, 466, 511, 511, 532, 532, 567, 567, 587, 587, 605, 605, 628, 628, 680, 680, 766, 766]}, "(0, 0, ζ)": {"ζ = 0": [0, 0, 0, 69, 69, 93, 118, 122, 122, 150, 150, 157, 165, 176, 208, 208, 237, 237, 244, 264, 270, 272, 272, 304, 304, 321, 321, 330, 353, 372, 405, 405, 426, 426, 447, 450, 459, 482, 497, 497, 539, 548, 572, 572, 578, 584, 609, 609, 626, 626, 650, 653, 772, 775], "ζ = 1/4*": [27, 27, 54, 65, 65, 105, 117, 117, 120, 154, 154, 155, 155, 161, 206, 206, 240, 240, 248, 261, 270, 270, 281, 302, 302, 321, 323, 323, 359, 370, 402, 402, 430, 430, 449, 457, 458, 479, 495, 495, 539, 544, 573, 573, 582, 586, 604, 604, 629, 629, 651, 653, 772, 775], "ζ = 1/2": [46, 46, 54, 54, 101, 101, 113, 113, 132, 132, 147, 147, 158, 158, 204, 204, 242, 242, 255, 255, 268, 268, 301, 301, 301, 301, 325, 325, 366, 366, 400, 400, 434, 434, 455, 455, 469, 469, 494, 494, 540, 540, 574, 574, 586, 586, 600, 600, 632, 632, 653, 653, 773, 773]}}, "density_of_states": {"bin_width_cm-1": 40, "percent_of_modes": [0, 5, 6, 10, 5, 7, 8, 8, 5, 4, 4, 8, 4, 6, 4, 8, 4, 0, 1, 2]}, "mean_frequency_cm-1": 359, "mean_frequency_by_element_cm-1": {"Ni": 230, "Pt": 203, "Hf": 126, "O": 446}, "debye_temperature_of_the_mean_frequency_K": 690, "widest_gap_cm-1": 69, "branch_groups": [{"branches": 30, "range_cm-1": [0, 373], "kinetic_energy_percent": {"O": 44, "Hf": 20, "Ni": 19, "Pt": 17}}, {"branches": 2, "range_cm-1": [385, 412], "kinetic_energy_percent": {"O": 93}}, {"branches": 6, "range_cm-1": [425, 482], "kinetic_energy_percent": {"O": 93}}, {"branches": 2, "range_cm-1": [494, 513], "kinetic_energy_percent": {"O": 97}}, {"branches": 12, "range_cm-1": [526, 681], "kinetic_energy_percent": {"O": 96}}, {"branches": 2, "range_cm-1": [750, 776], "kinetic_energy_percent": {"O": 98}}], "zero_point_energy_meV_per_atom": 66.9, "vibrational_free_energy_meV_per_atom": {"50 K": 67, "100 K": 65, "200 K": 56, "298 K": 39, "600 K": -47, "1000 K": -217}, "vibrational_entropy_J_per_K_mol_atoms": {"50 K": 1.4, "100 K": 4.9, "200 K": 12.7, "298 K": 19.5, "600 K": 34.5, "1000 K": 46.6}, "isochoric_heat_capacity_J_per_K_mol_atoms": {"50 K": 3.0, "100 K": 7.7, "200 K": 15.0, "298 K": 19.0, "600 K": 23.1, "1000 K": 24.2}, "isochoric_specific_heat_at_298_K_J_per_g_K": 0.323, "mean_on_site_force_constant_N_per_m": {"Ni": 204, "Pt": 732, "Hf": 232, "O": 215}, "rms_displacement_along_one_axis_at_298_K_Å": {"Ni": 0.064, "Pt": 0.055, "Hf": 0.071, "O": 0.08}, "rms_displacement_along_one_axis_at_0_K_Å": {"Ni": 0.038, "Pt": 0.025, "Hf": 0.031, "O": 0.055}, "rms_displacement_by_axis_at_298_K_Å": {"Ni": {"c": 0.06, "perpendicular to c": 0.066}, "Pt": {"c": 0.052, "perpendicular to c": 0.056}, "Hf": {"c": 0.068, "perpendicular to c": 0.072}, "O": {"c": 0.071, "perpendicular to c": 0.084}}}, "ground_state": {"method": "r²SCAN+U", "program": "dft", "energy_above_hull_meV_per_atom": 128, "magnetic_order": "antiferromagnetic"}, "notes_on_the_results": {"notes": ["With so small a gap the electrons are smeared by 0.15 eV, as a metal's are, which can put some of them across it.", "The band gap in r²SCAN+U is too small for Born charges, so the LO–TO splitting is left out near Γ, and the top of each band of modes may be too low. So may the highest frequency, and any gap between the bands may be too wide or not be real.", "The zone's boundary is listed only where a wave doubles the cell. The softest mode there has 52% of its kinetic energy on Hf, 29% on Pt and 12% on O, and moves the atoms mostly perpendicular to c. Hf moves furthest.", "The forces are those of its calculated antiferromagnetic order at 0 K.", "The remaining notes are on the crystal's structure and ground state.", "The crystal has moments on Pt, which has no U, and in our tests on such compounds so narrow a gap in r²SCAN+U was typically a seventh of HSE06's."]}, "run_times": {"this_property": ["r²SCAN+U single point, 74 runs (spin-polarised): from 51 s (36 atoms, 128 k-points) to 6.1 min (72 atoms, 64 k-points) on 16 vCPUs, summing to 3.4 h.", "phonopy, phonon spectrum and thermal properties from given force constants (18 atoms): 1 s on 4 vCPUs (AMD EPYC).", "phonopy, phonon density of states from given force constants (18 atoms): 2 s on 4 vCPUs (AMD EPYC).", "phonopy, phonon dispersion from given force constants (18 atoms): 1 s on 4 vCPUs (AMD EPYC).", "Together these used 55 vCPU-hours."]}}